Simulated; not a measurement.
{"reaction": "CoCp(C4H6) → CoCp + butadiene", "what": "Loss of C4H6 from (butadiene)(cyclopentadienyl)cobalt as a neutral molecule, in the gas", "ligands": {"Cp": "cyclopentadienyl", "C4H6": "butadiene"}, "about": "Each species is calculated as one uncharged molecule in vacuum, in its lowest form found, whatever its form in a real solid, liquid or vapour. Molecules are chosen to fill series, and some have never been made.", "series": ["Loss of C4H6 from MCp(C4H6) as a neutral molecule, in the gas", "Loss of L from CoCpL as a neutral molecule, in the gas", "Loss of C4H6 from Co(C4H6)Z as a neutral molecule, in the gas"], "method": {"program": "The DFT code, in Gaussian basis sets, with all electrons and scalar relativity (X2C).", "structures": "Shapes, conformers and spins were searched with the learned potential OrbMol-v2. The lowest few of each spin were then relaxed in PBE0-D3(BJ), which also gave the harmonic vibrations. That used x2c-TZVPPall on C and H, and the energies' basis on other atoms.", "energies": "Single points on those structures, each with a search for lower electronic states, in x2c-TZVPPall (quadruple zeta from K on) with added diffuse functions, and with no counterpoise correction. Open shells are unrestricted, and so is a singlet where that lowers it. Each species has the spin that is lowest in ωB97M-V, which is the main method. ωB97M(2) is a double hybrid. Its second-order term can fail badly for a partly filled d shell, above all in the first row.", "CCSD(T)": "On restricted Hartree–Fock orbitals, in x2c-TZVPPall, plus MP2's change on going to x2c-QZVPPall with added diffuse functions. Hf to Hg instead have cc-pwCVTZ-PP and cc-pwCVQZ-PP, with core potentials. The valence is correlated, with any shells just under it, and the rest is frozen. It isn't extrapolated to a complete basis. Where CCSD(T)'s reference wasn't Hartree–Fock's lowest determinant, both runs of MP2 kept that reference, by maximum overlap. ", "thermal_terms": "An ideal gas at 1 bar, of rigid rotors with PBE0-D3(BJ)'s unscaled harmonic vibrations. The entropy of modes under about 100 cm⁻¹ is damped by Grimme's formula. Only one conformer counts, so entropies and free energies of floppy molecules are rough. All the methods share these terms, and the spin–orbit shift.", "charges_and_bond_orders": "Intrinsic charges and spin populations come from the DFT code's own form of intrinsic atomic orbitals, and bond orders are Wiberg–Mayer indices in similar orbitals.", "spin_orbit_coupling": "Only degenerate radicals' first-order lowering is counted, from their PBE0 orbitals, or for a free atom from the DFT code's built-in PBE atom."}, "check_against_measurements": "This reaction counts as unchecked, as the check had too few cases like it. On 25 measured binding enthalpies of neutral ligands (mostly CO on transition metals, and amines and ethers on group 13), ωB97M-V is off by a mean of 13 kJ/mol (12%), and misses the marks that were set beforehand.", "check_of_the_search": "Of 139 random reactions that were searched again, with 2.5 times the effort and other random starts, 0 of 263 species and 2 of 32 saddles came out over 4 kJ/mol lower. The largest fall in a barrier was 41 kJ/mol (13%). The reaction enthalpies moved by a mean of 0.1 kJ/mol (0.04%). That leaves out 1 whose repeat hadn't ended.", "doubts": ["Some of these results are doubtful; see the notes after them."], "products_less_reactants": {"enthalpy_at_298_K_kJ_per_mol": {"ωB97M-V": 216.7, "PBE0-D3(BJ)": 230.1, "r²SCAN-D4": 306.8, "ωB97M(2)": 413.7, "CCSD(T)": 305.8}, "agreement": "The 5 values agree on its sign. They span 197 kJ/mol, or 91% of ωB97M-V's.", "its_parts_kJ_per_mol": {"ωB97M-V electronic energy": 229.8, "spin–orbit shift": 0.0, "PBE0-D3(BJ) zero-point energy": -18.3, "heating to 298 K": 5.2}, "PBE0-D3(BJ)_entropy_at_298_K_J_per_mol_K": 195, "ωB97M-V_Gibbs_energy_at_1_bar_kJ_per_mol": {"298 K": 159, "500 K": 118, "700 K": 78}, "D3(BJ)_dispersion's_part_of_PBE0's_value_kJ_per_mol": 18.5}, "the_broken_bond_in_PBE0-D3(BJ)": {"ligand": "C4H6", "binds": "by 4 of its 4 possible donor atoms", "distances_Å": {"Co–C": [1.958, 1.958, 2.002, 2.002]}, "sum_of_those_bonds'_orders": 1.84, "ligand's_intrinsic_charge_e": -0.46, "ligand's_Bader_charge_e": -0.38, "electronic_energy_to_part_the_unrelaxed_fragments_kJ_per_mol": 425, "their_relaxation_afterwards_kJ_per_mol": {"the rest": -4, "the ligand": -176}}, "ceilings_on_the_rate": {"method": "A rough ceiling, as no path was searched: the equilibrium constant, times the rate at which the two products would rejoin if every collision of hard spheres 5 Å across did so, and at most kT/h. A barrier to rejoining, a change of spin or the need to line up makes the real rate lower, perhaps by powers of ten. It's the forward rate alone, in the high-pressure limit, so a small molecule at a reactor's pressure can be far slower, and a surface far faster. The rates aren't checked against measurements, and an error of 10 kJ/mol changes one 8-fold at 300 °C. The methods share their entropies, whose error can be tenfold too, and isn't in the spread.", "200 °C": {"log10_of_the_rate_per_s": {"ωB97M-V": -3.8, "PBE0-D3(BJ)": -5.3, "r²SCAN-D4": -13.8, "ωB97M(2)": -25.6, "CCSD(T)": -13.7}, "spread_across_methods_in_powers_of_ten": 21.8, "in_ωB97M-V": {"set_by": "the products' parting", "ΔH_kJ_per_mol": 217, "log10_of_the_prefactor_of_exp(−ΔH/RT)_per_s": 20.1}}, "300 °C": {"log10_of_the_rate_per_s": {"ωB97M-V": 0.3, "PBE0-D3(BJ)": -0.9, "r²SCAN-D4": -7.9, "ωB97M(2)": -17.6, "CCSD(T)": -7.8}, "spread_across_methods_in_powers_of_ten": 18.0, "in_ωB97M-V": {"set_by": "the products' parting", "ΔH_kJ_per_mol": 216, "log10_of_the_prefactor_of_exp(−ΔH/RT)_per_s": 20.0}}, "400 °C": {"log10_of_the_rate_per_s": {"ωB97M-V": 3.3, "PBE0-D3(BJ)": 2.2, "r²SCAN-D4": -3.7, "ωB97M(2)": -12.0, "CCSD(T)": -3.6}, "spread_across_methods_in_powers_of_ten": 15.3, "in_ωB97M-V": {"set_by": "the products' parting", "ΔH_kJ_per_mol": 215, "log10_of_the_prefactor_of_exp(−ΔH/RT)_per_s": 19.9}}}, "species": [{"species": "CoCp(C4H6)", "name": "(butadiene)(cyclopentadienyl)cobalt", "formula": "C9H11Co", "spin": "singlet", "spins_tried": ["singlet", "triplet"], "starts_relaxed": {"by the learned potential": 98, "by DFT, until clearly higher": 4}, "in_PBE0-D3(BJ)": {"bonds_to_the_centre": [{"ligand": "Cp", "count": 1, "binds": "by 5 of its 5 possible donor atoms", "distances_Å": {"Co–C": [2.035, 2.036, 2.037, 2.083, 2.088]}, "sum_of_those_bonds'_orders": 1.22, "ligand's_intrinsic_charge_e": -0.42}, {"ligand": "C4H6", "count": 1, "binds": "by 4 of its 4 possible donor atoms", "distances_Å": {"Co–C": [1.958, 1.958, 2.002, 2.002]}, "sum_of_those_bonds'_orders": 1.84, "ligand's_intrinsic_charge_e": -0.46}], "angles_degrees": {"C4H6–Co–Cp": [174]}, "centre's_charge_e": {"intrinsic": 0.87, "Bader": 0.68}, "dipole_moment_D": 0.87, "highest_filled_level_eV": -5.74, "orbital_gap_eV": 5.3, "zero_point_energy_kJ_per_mol": 456.2, "entropy_at_298_K_J_per_mol_K": 386, "strongest_harmonic_infrared_bands_[cm⁻¹,km/mol]": [[823, 17], [833, 42], [1517, 19], [3134, 36], [3214, 26]], "atoms_Å": "Co 0.000 0.000 0.000; C -0.069 -1.733 1.154; C 1.165 -1.043 1.304; C 0.901 0.257 1.807; C -0.511 0.372 1.936; C -1.105 -0.856 1.550; H -0.189 -2.737 0.781; H 2.138 -1.436 1.054; H 1.629 1.019 2.028; H -1.042 1.255 2.256; H -2.163 -1.069 1.532; C -0.654 1.697 -0.838; C -1.136 0.541 -1.501; C -0.159 -0.400 -1.910; C 1.188 -0.078 -1.610; H -1.379 2.306 -0.309; H 0.190 2.255 -1.228; H -2.187 0.281 -1.531; H -0.461 -1.382 -2.254; H 1.919 -0.874 -1.692; H 1.585 0.910 -1.812"}}, {"species": "CoCp", "name": "(cyclopentadienyl)cobalt", "formula": "C5H5Co", "spin": "triplet", "⟨S²⟩_in_ωB97M-V": 2.016, "spins_tried": ["singlet", "triplet", "quintet"], "electronic_energies_of_other_low_spins_over_this_one_kJ_per_mol": {"quintet": {"ωB97M-V": 29.0, "PBE0-D3(BJ)": 12.0, "r²SCAN-D4": 13.9, "ωB97M(2)": 54.7}, "broken-symmetry singlet (a mixture of spins, with ⟨S²⟩ = 1.00 in ωB97M-V)": {"ωB97M-V": 55.7, "PBE0-D3(BJ)": 52.6, "r²SCAN-D4": 45.9, "ωB97M(2)": 42.3}}, "starts_relaxed": {"by the learned potential": 58, "by DFT, until clearly higher": 3}, "in_PBE0-D3(BJ)": {"bonds_to_the_centre": [{"ligand": "Cp", "count": 1, "binds": "by 5 of its 5 possible donor atoms", "distances_Å": {"Co–C": [2.081, 2.082, 2.082, 2.082, 2.082]}, "sum_of_those_bonds'_orders": 1.25, "ligand's_intrinsic_charge_e": -0.81}], "centre's_charge_e": {"intrinsic": 0.81, "Bader": 0.59}, "centre's_intrinsic_spin_population": 1.82, "dipole_moment_D": 2.8, "highest_filled_level_eV": -5.22, "orbital_gap_eV": 3.07, "zero_point_energy_kJ_per_mol": 214.0, "entropy_at_298_K_J_per_mol_K": 305, "strongest_harmonic_infrared_bands_[cm⁻¹,km/mol]": [[778, 19], [800, 128], [1012, 63], [1440, 6], [3249, 10]], "atoms_Å": "Co 0.000 0.000 0.000; C -0.441 -0.116 -2.031; C 0.966 0.022 -1.844; C 1.200 1.249 -1.155; C -0.062 1.869 -0.917; C -1.076 1.025 -1.458; H -0.935 -0.924 -2.549; H 1.723 -0.663 -2.194; H 2.166 1.655 -0.894; H -0.219 2.826 -0.444; H -2.135 1.233 -1.467"}}, {"species": "butadiene", "name": "1,3-butadiene", "formula": "C4H6", "smiles": "C=CC=C", "spin": "singlet"}], "notes_on_the_results": {"doubts": ["ωB97M-V's reaction energy is 89 kJ/mol below CCSD(T)'s 319 (both electronic), so the main value is unsure.", "The reaction energy by ωB97M(2) lies 107 kJ/mol outside the range of ωB97M-V, PBE0-D3(BJ) and r²SCAN-D4. Either side may be wrong, as where one determinant describes a species badly.", "CCSD(T) is unsure for CoCp(C4H6), whose T1 diagnostic is 0.045.", "The DFT code warned of CoCp in CCSD(T) (reference not lowest), so that method's value is less sure."]}, "run_times": ["search over shapes, conformers and spins, with the learned potential OrbMol-v2, 3 runs (10 to 21 atoms): 28 to 463 s each on 4 vCPUs (AMD EPYC).", "PBE0-D3(BJ) relaxations and vibrations, in the DFT code (21 atoms): 1,029 s on 8 vCPUs (AMD EPYC).", "single points in four functionals, with PBE0's charges and bond orders, in the DFT code (21 atoms): 1,243 s on 8 vCPUs (AMD EPYC).", "PBE0-D3(BJ) relaxations and vibrations, in the DFT code, 2 runs (10 to 11 atoms): 17 to 832 s each on 4 vCPUs (AMD EPYC).", "single points in four functionals, with PBE0's charges and bond orders, in the DFT code, 4 runs (10 to 11 atoms): 33 to 515 s each on 4 vCPUs (AMD EPYC).", "CCSD(T) in a triple-zeta basis, and MP2 in a quadruple-zeta one, in the DFT code (21 atoms): 904 s on 32 vCPUs (AMD EPYC).", "CCSD(T) in a triple-zeta basis, and MP2 in a quadruple-zeta one, in the DFT code, 2 runs (11 atoms): 901 to 2,127 s each on 16 vCPUs (AMD EPYC, Intel Xeon).", "CCSD(T) in a triple-zeta basis, and MP2 in a quadruple-zeta one, in the DFT code (10 atoms): 13 s on 8 vCPUs (AMD EPYC).", "PBE0-D3(BJ) single points of the two unrelaxed fragments, in the DFT code (11 atoms): 27 s on 8 vCPUs (AMD EPYC)."]}